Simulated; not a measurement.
{"formula": "GdCBr", "space_group": "C2/m", "property": "one free layer's structure and bands, and the energy to peel it off the crystal", "method": {"name": "r²SCAN+rVV10", "program": "dft", "known_error": "Layers with moments or a Hubbard U are all but untested against measurement, and in our tests of r²SCAN+rVV10 on others its exfoliation energies lay within the wide scatter of measurements for three crystals and 35% under the one measurement for a fourth, and of gapless layers only graphene has been compared, whose work function it put 0.3 eV too low."}, "notes": ["The layer's values leave out spin–orbit coupling.", "The free layer keeps the order of spins that it has within the crystal, and no other was tried.", "Without a Hubbard U, r²SCAN can turn an insulating oxide or halide with moments into a metal, so the real layer may have a gap.", "The shortest contact between the crystal's layers is Br–Br.", "The layer was relaxed with about 14 Å of vacuum between its images, keeping its symmetry, and wasn't tested for distortions or unstable vibrations. Its cell is converged to about 0.3% by its stress, with any steps made between relaxations in fixed cells.", "The space group and the ground state are the bulk crystal's, as are the sizes of the errors in the later notes, though their warnings about the method hold for the layer too.", "The remaining notes are on the crystal's structure and ground state.", "Without a U, r²SCAN+rVV10 can turn an insulating oxide or halide with moments into a metal."], "caution": "Some of these results are doubtful; see the notes after them.", "values": {"exfoliation_energy_meV_per_Å2": 14.3, "exfoliation_energy_meV_per_atom": 32, "layer_band_gap_eV": 0.0, "layer_states_at_fermi_level_per_eV_per_atom": 0.29, "layer_band_overlap_eV": 0.38, "layer_work_function_eV": 4.63, "layer_magnetic_order": "antiferromagnetic", "layer_thickness_between_outermost_nuclei_Å": 6.72, "layer_strain_when_freed_percent": 0.0, "layer_spacing_in_the_crystal_Å": 9.86, "shortest_contact_between_layers_Å": 3.86}, "structure": {"free_layer": {"layer_group_in_its_standard_setting": "c2/m11", "cell": {"a": 3.83, "b": 7.033, "gamma": 90.0}, "columns": ["element", "x", "y", "height_Å", "moment_within_its_sphere_μB"], "atoms": [["Gd", 0.0, 0.8727, -1.476, 6.9], ["Gd", 0.5, 0.3727, -1.476, -6.9], ["Gd", 0.0, 0.1273, 1.476, -6.9], ["Gd", 0.5, 0.6273, 1.476, 6.9], ["C", 0.0, 0.5785, -0.368, -0.03], ["C", 0.5, 0.0785, -0.368, 0.03], ["C", 0.0, 0.4215, 0.368, 0.03], ["C", 0.5, 0.9215, 0.368, -0.03], ["Br", 0.0, 0.2147, -3.358, 0.01], ["Br", 0.5, 0.7147, -3.358, -0.01], ["Br", 0.0, 0.7853, 3.358, -0.01], ["Br", 0.5, 0.2853, 3.358, 0.01]], "relaxed_in": "r²SCAN+rVV10"}, "bulk_crystal": {"cell": {"a": 7.033, "b": 3.83, "c": 9.888, "beta": 94.62}, "sites": [["Gd", "4i", 0.144, 0, 0.1496], ["C", "4i", 0.4257, 0, 0.0373], ["Br", "4i", 0.1761, 0, 0.6598]], "relaxed_in": "r²SCAN+rVV10", "starting_structure": "a calculated one from the Materials Project"}}, "ground_state": {"method": "r²SCAN+rVV10", "program": "dft", "energy_above_hull_meV_per_atom": 0, "magnetic_order": "antiferromagnetic"}, "notes_on_the_results": {"notes": ["The layer's bands overlap only slightly, and the method makes gaps too narrow, so the real layer may have one.", "The cell given is the layer's magnetic one, with 2 times the area of its chemical cell.", "The remaining notes are on the crystal's structure and ground state.", "r²SCAN+rVV10 can choose the wrong magnetic order in a metal."]}, "run_times": {"this_property": ["r²SCAN+rVV10 single point, 7 runs (12 atoms, spin-polarised): from 22 s (120 k-points, cell with vacuum) to 65 s (840 k-points) on 16 vCPUs (AMD EPYC), summing to 4.6 min.", "r²SCAN+rVV10 relaxation in a fixed cell, 3 runs (12 atoms, 120 k-points, spin-polarised, cell with vacuum): from 24 s to 33 s (both of those: 5 steps) on 16 vCPUs (AMD EPYC), summing to 87 s.", "r²SCAN+rVV10 single point with band energies, 3 runs (12 atoms, 120 k-points, spin-polarised, cell with vacuum): from 34 s (bands at 48 k-points) to 51 s (bands at 129 k-points) on 16 vCPUs (AMD EPYC), summing to 2.0 min.", "Together these used 2.1 vCPU-hours."]}}